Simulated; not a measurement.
{"formula": "K6InTe4Cl", "space_group": "P6_3mc", "property": "band gap under pressure", "method": {"name": "r²SCAN+rVV10, from cells of slightly less and more volume with the shape and atoms relaxed, at 0 K", "program": "dft", "known_error": "In our tests of r²SCAN on nine mostly stiff crystals without moments, the gap's dE/d ln V was on average 1.0 eV from the measured one and its dE/dP 7 meV per GPa, though a soft crystal's error per GPa can be many times that."}, "notes": ["The slopes leave out spin–orbit coupling, which can change them.", "The remaining notes are on the crystal's structure and ground state.", "The gap in r²SCAN+rVV10 is typically 20 to 30% too narrow, by our tests.", "With spin–orbit coupling a gap in r²SCAN+rVV10 is usually too narrow, so it needn't be nearer the real one than the gap without."], "caution": "The crystal's structure or ground state is in some doubt; see the notes after the results.", "values": {"gap_slope_with_pressure_meV_per_GPa": 74.6, "gap_slope_with_log_volume_eV": -1.14, "least_direct_gap_slope_with_log_volume_eV": -1.14, "hydrostatic_bulk_modulus_GPa": 15.3}, "structure": {"cell": {"a": 11.31, "c": 7.908}, "sites": [["K", "6c", 0.1244, 0.8756, 0], ["K", "6c", 0.4805, 0.5195, 0.2989], ["In", "2b", "1/3", "2/3", 0.6824], ["Te", "2b", "1/3", "2/3", 0.0361], ["Te", "6c", 0.1979, 0.8021, 0.5752], ["Cl", "2a", 0, 0, 0.2571]], "relaxed_in": "r²SCAN+rVV10", "starting_structure": "a measured one from the Crystallography Open Database"}, "ground_state": {"method": "r²SCAN+rVV10", "program": "dft", "energy_above_hull_meV_per_atom": 0, "band_gap_eV": 2.53, "band_gap_with_spin_orbit_eV": 2.36, "magnetic_order": "none"}, "notes_on_the_results": {"notes": ["With 2% less and more volume (steps of 0.02 in ln V), and the shape and atoms relaxed, the pressure changes by +0.31 and −0.30 GPa, which is a bulk modulus of 15.3 GPa. Each 1% of volume changes a by 0.17% and c by 0.65%.", "The r²SCAN+rVV10 gap changes by +21 meV when squeezed and by −25 meV when stretched, so dE/d ln V is −1.14 eV and dE/dP is 74.6 meV per GPa.", "The gap stays direct, so the least direct gap has nearly the same slope.", "The remaining notes are on the crystal's structure and ground state.", "The ground state's band edges weren't searched for again with spin–orbit coupling, so its gap with that may be too wide."]}, "run_times": {"this_property": ["r²SCAN+rVV10 relaxation in a fixed cell, 7 runs (24 atoms, 80 k-points): from 22 s (1 step) to 46 s (4 steps) on 16 vCPUs (AMD EPYC), summing to 3.9 min.", "r²SCAN+rVV10 single point with band energies, 3 runs (24 atoms, 12 k-points, bands at 18 k-points): 15 to 16 s each on 16 vCPUs (AMD EPYC), summing to 47 s.", "Together these used 74 vCPU-minutes."]}}